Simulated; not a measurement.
{"formula": "RbAg2NbCl8", "space_group": "P-1", "property": "orbital make-up of the electronic states", "method": {"name": "r²SCAN+rVV10, with Löwdin's projections of the states", "program": "our DFT code", "known_error": "In our tests on 61 crystals, our DFT code and VASP agreed within 0.05 eV on a centre and 1 point on a share nine times in ten, but another choice of orbitals often changes a share by 10 to 60% of itself, and typically moves a centre by 0.1 eV, or by 0.3 for an early metal's d and 0.7 for a metal's p."}, "notes": ["Our DFT code projects the states on free atoms' orbitals, made orthogonal by Löwdin's method, and our own script averages over energy, so counts and shares are approximate.", "A shell's centre is the mean energy of the middle 80% of its filled states, over all its element's atoms, and its marks are the means around their 10% and 90% points. Its count includes its share of the bonds, so a formally empty shell has one too.", "Energies are from the valence-band top, and states are counted down to −12 eV, or −17 for Rb 4p, Nb 4d and Cl 3p. A shell may have gaps between its marks, so its centre is a mean and needn't be a level. Weight in a distant band can pull a mark far out, and the centre too.", "The shares of the highest filled and the lowest empty state are means over any states that are degenerate with them. Those within 0.3 eV can differ, since a flatter band nearby can outweigh that state.", "The rest of the states lies in shells that aren't named, such as most elements' outer s, or in no orbital, as between the atoms. Most metals' empty p shells aren't projected on, so their neighbours' counts and shares take in part of that weight.", "These states are calculated without spin–orbit coupling, which would split Rb 4p.", "The remaining notes are on the crystal's structure and ground state.", "r²SCAN+rVV10 puts Cu's and Ag's filled d levels too high, so such a compound's gap is typically 1 to 2 eV too narrow, and can close."], "caution": "The crystal's structure or ground state is in some doubt; see the notes after the results.", "structure": {"cell": {"a": 6.192, "b": 6.732, "c": 8.345, "alpha": 72.11, "beta": 82.76, "gamma": 84.07}, "sites": [["Rb", "1a", 0, 0, 0], ["Ag", "2i", 0.489, 0.4939, 0.8048], ["Nb", "1g", 0, 0.5, 0.5], ["Cl", "2i", 0.0448, 0.5149, 0.7775], ["Cl", "2i", 0.1637, 0.8197, 0.3833], ["Cl", "2i", 0.3426, 0.3079, 0.4932], ["Cl", "2i", 0.5053, 0.7999, 0.9263]], "relaxed_in": "r²SCAN+rVV10", "starting_structure": "a calculated one from the Alexandria database"}, "values": {"filled_shells": {"Rb 4p": {"electrons_per_atom": 6.0, "centre_eV": -10.08, "lower_mark_eV": -10.2, "upper_mark_eV": -10.0}, "Ag 4d": {"electrons_per_atom": 9.9, "centre_eV": -2.41, "lower_mark_eV": -3.9, "upper_mark_eV": -1.0}, "Nb 4d": {"electrons_per_atom": 3.5, "centre_eV": null, "lower_mark_eV": null, "upper_mark_eV": -2.8}, "Cl 3p": {"electrons_per_atom": 5.4, "centre_eV": -3.37, "lower_mark_eV": -5.2, "upper_mark_eV": -1.3}}, "shares_within_0.3_eV_of_the_valence_band_top_percent": {"Cl 3p": 58, "Ag 4d": 36, "Nb 4d": 4, "the rest": 2}, "shares_within_0.3_eV_of_the_conduction_band_bottom_percent": {"Nb 4d": 66, "Cl 3p": 26, "Ag 4d": 2, "the rest": 6}, "shares_of_the_highest_filled_state_percent": {"Cl 3p": 62, "Ag 4d": 36, "the rest": 2}, "shares_of_the_lowest_empty_state_percent": {"Nb 4d": 70, "Cl 3p": 18, "Ag 4d": 1, "the rest": 11}}, "ground_state": {"method": "r²SCAN+rVV10", "program": "our DFT code", "energy_above_hull_meV_per_atom": 90, "magnetic_order": "none"}, "notes_on_the_results": {"notes": ["Part of Nb 4d lies far down, among the s bands, which pull its lower mark down to −12.7 eV, and can pull its centre too, which comes out at −5.40 eV, so neither is given as a value.", "The highest energy at which Rb 4p holds most of the states is −9.97 eV, and the next band begins 4.25 eV above that.", "The remaining notes are on the crystal's structure and ground state.", "The crystal's relaxation moved far from the starting structure."]}, "run_times": {"this_property": ["Our DFT code, r²SCAN+rVV10 single point with density of states (12 atoms, 100 k-points, 567-point k-mesh for the density of states): 85 s on 16 vCPUs (Intel Xeon)."]}}